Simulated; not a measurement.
{"material": "amorphous Sr₀.₉Nb₀.₁O₁.₁₅ on GaP", "family": "amorphous insulators on silicon, germanium and other cubic channels", "design": {"channel": "GaP", "host": "Sr", "guest": "Nb", "share": 0.1, "nitrogen": 0}, "what": "one periodic stack of amorphous Sr₀.₉Nb₀.₁O₁.₁₅ and GaP(001), with two interfaces", "formula": "Ga48Nb6Sr49O76P40", "method": "A stack is periodic, with two abrupt interfaces on GaP(001), and has no native oxide, interlayer, hydrogen or fixed charge. Both of the channel's faces end in Ga. The insulator has just enough extra anions to take the electrons of the faces' cut bonds. The insulator was melted and quenched between the faces by the learned potential PET-MAD, with every mass set to 25 u, under restraints that keep the channel whole, its back bonds free of anions, the anions apart and the film unpolarised. Then r²SCAN relaxed it for up to about eight steps at one k-point, with the channel's inner planes held, and lined up the two sides by the potentials at their atoms. The insulator's edges are medians over 6 cells of the glass alone, which PET-MAD quenched and r²SCAN relaxed. They are from PBE0 with 1/ε∞ of exact exchange, in one snapshot of PET-MAD's zero-point and 300 K vibrations. The channel's edges are HSE06's at r²SCAN's lattice, with the valence edge raised as spin–orbit coupling raises r²SCAN's. The code is our DFT code, but for the channel's lattice and spin–orbit shift and the glass's ε∞, which are VASP's.", "check_against_measurements": {"summary": "This method failed its check, against internal photoemission from one group on 12 channels and photoemission from seven groups on silicon. Between channels, a change in the insulator's conduction edge over the channel's valence edge was 0.68 eV off (root mean square), where 0.5 was allowed and predicting no change gives 0.70. A change of insulator was 0.69 eV off for electrons, against 0.64, and 0.87 for holes, against 0.92. Without silica, both were about twice as far off as predicting no change. Against internal photoemission, the conduction edges of insulators other than silica lay 0.5 eV too low on silicon, on average, and 0.5 eV too high on germanium. Barriers for holes were 0.7 eV too high on average, and Al₂O₃'s and HfO₂'s on silicon 0.9 to 2.3 eV too high. Nine of the alloy channels weren't compared, SiGe among them. The channel's gap, which the barrier for electrons subtracts, is unchecked, as are the density, the permittivity and the bonds.", "properties": {}}, "caveats": ["The potential feels no long-range field, and it sets where the ions near the interface end up, and so the interface's dipole. Melting eight pairs again in r²SCAN moved their mean barriers by up to 0.7 eV, and the standard errors leave that out.", "A stack has a gap if r²SCAN gives it over 0.3 eV at its one k-point. The others are averaged in, and the mean is unsound if they are the majority.", "By our own rule, a cell is partly crystallised if its cations' strongest Bragg peak is over half a perfect crystal's. Glassy ones have 0.15 to 0.4 of it, and some lie between.", "The hybrid's gaps of these glasses can miss those of real films by about 2 eV either way. Silica's is 9.9 eV against a measured 8.9 (Afanas'ev and Stesmans, 2000)."], "this_stack": {"electron_barrier_ev": 0.104, "hole_barrier_ev": 2.063, "r2scan_gap_at_one_k_point_ev": 2.063}, "mean_of_all_stacks": {"electron_barrier_ev": 0.471, "hole_barrier_ev": 1.696, "percent_with_a_gap": 100.0}, "partly_crystallised": false, "strongest_bragg_peak_of_the_cations": 0.232, "mean_atom_of_the_channel_faces": {"bonds_to_insulator_anions": 2.0, "bonds_to_insulator_cations": 0.0, "bonds_along_the_face": 0.0, "share_with_under_four_bonds": 0.0}, "largest_force_left_ev_angstrom": 0.146, "quench_ps": 14.1, "structure_from_learned_potential": {"lattice_angstrom": [[10.9, 0.0, 0.0], [0.0, 10.9, 0.0], [0.0, 0.0, 36.206]], "sites_fractional": [["Ga", 0.0135, 0.0224, 0.3667], ["Ga", 0.2436, 0.2447, 0.3744], ["Ga", 0.0508, 0.5484, 0.3852], ["Ga", 0.2681, 0.7699, 0.3751], ["Ga", 0.4989, 0.9939, 0.3721], ["Ga", 0.7087, 0.2116, 0.3816], ["Ga", 0.4565, 0.4609, 0.3786], ["Ga", 0.8055, 0.8008, 0.3828], ["P", 0.1223, 0.3863, 0.342], ["P", 0.3737, 0.1241, 0.3375], ["P", 0.1356, 0.8811, 0.3362], ["P", 0.3783, 0.6237, 0.34], ["P", 0.6173, 0.3671, 0.3428], ["P", 0.8647, 0.1368, 0.3383], ["P", 0.6383, 0.8701, 0.3407], ["P", 0.8877, 0.6334, 0.3459], ["Ga", 0.9989, 0.2592, 0.3024], ["Ga", 0.2545, 0.0033, 0.2989], ["Ga", 0.0028, 0.7507, 0.302], ["Ga", 0.2501, 0.5026, 0.3018], ["Ga", 0.5006, 0.2503, 0.3009], ["Ga", 0.7508, 0.0011, 0.301], ["Ga", 0.5062, 0.748, 0.3025], ["Ga", 0.7514, 0.5005, 0.3051], ["P", 0.125, 0.125, 0.2634], ["P", 0.375, 0.375, 0.2634], ["P", 0.125, 0.625, 0.2634], ["P", 0.375, 0.875, 0.2634], ["P", 0.625, 0.125, 0.2634], ["P", 0.875, 0.375, 0.2634], ["P", 0.625, 0.625, 0.2634], ["P", 0.875, 0.875, 0.2634], ["Ga", 0.0, 0.0, 0.2258], ["Ga", 0.25, 0.25, 0.2258], ["Ga", 0.0, 0.5, 0.2258], ["Ga", 0.25, 0.75, 0.2258], ["Ga", 0.5, 0.0, 0.2258], ["Ga", 0.75, 0.25, 0.2258], ["Ga", 0.5, 0.5, 0.2258], ["Ga", 0.75, 0.75, 0.2258], ["P", 0.125, 0.375, 0.1882], ["P", 0.375, 0.125, 0.1882], ["P", 0.125, 0.875, 0.1882], ["P", 0.375, 0.625, 0.1882], ["P", 0.625, 0.375, 0.1882], ["P", 0.875, 0.125, 0.1882], ["P", 0.625, 0.875, 0.1882], ["P", 0.875, 0.625, 0.1882], ["Ga", 0.0, 0.25, 0.1505], ["Ga", 0.25, 0.0, 0.1505], ["Ga", 0.0, 0.75, 0.1505], ["Ga", 0.25, 0.5, 0.1505], ["Ga", 0.5, 0.25, 0.1505], ["Ga", 0.75, 0.0, 0.1505], ["Ga", 0.5, 0.75, 0.1505], ["Ga", 0.75, 0.5, 0.1505], ["P", 0.125, 0.125, 0.1129], ["P", 0.375, 0.375, 0.1129], ["P", 0.125, 0.625, 0.1129], ["P", 0.375, 0.875, 0.1129], ["P", 0.625, 0.125, 0.1129], ["P", 0.875, 0.375, 0.1129], ["P", 0.625, 0.625, 0.1129], ["P", 0.875, 0.875, 0.1129], ["Ga", 0.0003, 0.9981, 0.074], ["Ga", 0.2531, 0.2483, 0.0752], ["Ga", 0.9983, 0.4961, 0.0746], ["Ga", 0.2514, 0.7474, 0.0776], ["Ga", 0.5077, 0.0021, 0.0742], ["Ga", 0.7505, 0.2483, 0.0713], ["Ga", 0.502, 0.4987, 0.0751], ["Ga", 0.7529, 0.7493, 0.0751], ["P", 0.1245, 0.369, 0.0377], ["P", 0.3855, 0.1311, 0.036], ["P", 0.1299, 0.8649, 0.0393], ["P", 0.3697, 0.6241, 0.0402], ["P", 0.6234, 0.3844, 0.0329], ["P", 0.8828, 0.1173, 0.031], ["P", 0.639, 0.8796, 0.0359], ["P", 0.8757, 0.6235, 0.036], ["Ga", 0.0451, 0.2181, 0.9971], ["Ga", 0.2656, 0.9841, 0.0059], ["Ga", 0.0198, 0.7322, 0.0002], ["Ga", 0.239, 0.5064, 0.0025], ["Ga", 0.4653, 0.2931, 0.996], ["Ga", 0.7965, 0.9591, 0.992], ["Ga", 0.4918, 0.7576, 0.0071], ["Ga", 0.7243, 0.5403, 0.9961], ["O", 0.7617, 0.9382, 0.6643], ["O", 0.718, 0.9885, 0.9475], ["Nb", 0.3399, 0.9858, 0.8652], ["O", 0.7387, 0.4011, 0.6879], ["Sr", 0.2254, 0.8733, 0.54], ["Sr", 0.0788, 0.4342, 0.8185], ["Sr", 0.3101, 0.1542, 0.7873], ["O", 0.3816, 0.8682, 0.9815], ["O", 0.0037, 0.5184, 0.5814], ["O", 0.2279, 0.8307, 0.477], ["Sr", 0.7252, 0.7544, 0.9318], ["Sr", 0.5475, 0.4643, 0.9282], ["O", 0.562, 0.9104, 0.4865], ["Sr", 0.259, 0.2712, 0.911], ["Sr", 0.6505, 0.0728, 0.7604], ["O", 0.4351, 0.7932, 0.5614], ["Sr", 0.9676, 0.0972, 0.5295], ["Sr", 0.7507, 0.5792, 0.861], ["O", 0.3302, 0.6654, 0.775], ["Sr", 0.0583, 0.6966, 0.7305], ["O", 0.0754, 0.1989, 0.8004], ["Sr", 0.7971, 0.7936, 0.4914], ["Sr", 0.6949, 0.1304, 0.4689], ["O", 0.6865, 0.3606, 0.8781], ["Sr", 0.7924, 0.6835, 0.7749], ["Sr", 0.9989, 0.2646, 0.4402], ["O", 0.3885, 0.8819, 0.3993], ["O", 0.6003, 0.713, 0.6623], ["O", 0.6674, 0.5555, 0.495], ["Sr", 0.846, 0.475, 0.5298], ["Sr", 0.5784, 0.6116, 0.5558], ["O", 0.288, 0.0404, 0.9145], ["Sr", 0.0292, 0.2983, 0.6074], ["O", 0.1697, 0.0039, 0.7208], ["O", 0.3475, 0.3494, 0.4018], ["Sr", 0.854, 0.5335, 0.6408], ["O", 0.1196, 0.1305, 0.3964], ["Sr", 0.396, 0.1287, 0.5963], ["Nb", 0.0129, 0.139, 0.8487], ["O", 0.5054, 0.9577, 0.8783], ["Sr", 0.7963, 0.9286, 0.5962], ["O", 0.9974, 0.4887, 0.4307], ["Sr", 0.3631, 0.1386, 0.6853], ["O", 0.6167, 0.5818, 0.8051], ["Sr", 0.7802, 0.2464, 0.9323], ["O", 0.6609, 0.8386, 0.7372], ["O", 0.5581, 0.6616, 0.8945], ["O", 0.875, 0.9925, 0.4817], ["O", 0.155, 0.0923, 0.982], ["O", 0.3482, 0.165, 0.8529], ["O", 0.314, 0.9841, 0.6387], ["O", 0.8728, 0.4658, 0.7781], ["O", 0.5929, 0.6486, 0.9796], ["O", 0.894, 0.7304, 0.6116], ["O", 0.3829, 0.0204, 0.5339], ["Sr", 0.1282, 0.9151, 0.6616], ["Sr", 0.7594, 0.5106, 0.4271], ["Nb", 0.0052, 0.7052, 0.5727], ["O", 0.1136, 0.006, 0.8586], ["Sr", 0.4636, 0.7234, 0.8341], ["O", 0.2968, 0.4765, 0.5053], ["Sr", 0.9862, 0.0303, 0.7604], ["O", 0.6783, 0.8108, 0.5486], ["Nb", 0.3131, 0.5078, 0.7567], ["O", 0.8202, 0.7955, 0.871], ["O", 0.8503, 0.6954, 0.7015], ["O", 0.5238, 0.2243, 0.6437], ["O", 0.3545, 0.4622, 0.892], ["O", 0.3487, 0.4063, 0.9757], ["O", 0.1711, 0.7148, 0.5868], ["Sr", 0.3757, 0.025, 0.462], ["O", 0.1654, 0.6659, 0.4029], ["O", 0.152, 0.4951, 0.7406], ["Sr", 0.5561, 0.445, 0.6471], ["O", 0.4858, 0.2089, 0.4855], ["O", 0.5377, 0.243, 0.9527], ["O", 0.1315, 0.1336, 0.4843], ["O", 0.7447, 0.7385, 0.4261], ["Nb", 0.5342, 0.9171, 0.5391], ["Sr", 0.7393, 0.1738, 0.6664], ["Sr", 0.4927, 0.0265, 0.9448], ["O", 0.7803, 0.2779, 0.423], ["Sr", 0.3915, 0.766, 0.6307], ["O", 0.924, 0.9139, 0.3966], ["O", 0.8311, 0.1529, 0.7285], ["O", 0.9886, 0.5678, 0.8635], ["Sr", 0.3401, 0.6719, 0.9199], ["O", 0.8614, 0.0923, 0.8209], ["O", 0.5351, 0.536, 0.4171], ["Sr", 0.2263, 0.5194, 0.6672], ["O", 0.6003, 0.2647, 0.7903], ["O", 0.3823, 0.5462, 0.6191], ["Sr", 0.6944, 0.2443, 0.57], ["Sr", 0.2841, 0.2446, 0.5158], ["Sr", 0.2434, 0.5007, 0.5696], ["O", 0.2794, 0.8124, 0.874], ["Sr", 0.065, 0.9506, 0.4486], ["O", 0.2205, 0.7324, 0.6853], ["Sr", 0.9352, 0.3545, 0.7218], ["Sr", 0.785, 0.3065, 0.8191], ["Sr", 0.0326, 0.7818, 0.8455], ["O", 0.0344, 0.412, 0.6631], ["O", 0.2262, 0.2721, 0.5796], ["O", 0.8288, 0.262, 0.517], ["Sr", 0.7383, 0.9894, 0.8699], ["O", 0.9197, 0.8439, 0.9725], ["O", 0.1287, 0.6155, 0.9743], ["O", 0.7005, 0.4614, 0.5898], ["O", 0.9984, 0.8835, 0.5609], ["Sr", 0.0003, 0.484, 0.925], ["O", 0.9987, 0.2814, 0.953], ["O", 0.4493, 0.067, 0.7373], ["Sr", 0.5286, 0.7451, 0.4355], ["O", 0.6024, 0.0373, 0.5709], ["O", 0.9081, 0.1079, 0.8929], ["O", 0.7829, 0.5092, 0.9488], ["Sr", 0.4778, 0.4174, 0.4697], ["O", 0.3501, 0.9459, 0.8117], ["O", 0.6002, 0.0921, 0.4022], ["O", 0.4131, 0.4624, 0.7167], ["O", 0.8589, 0.1524, 0.6048], ["O", 0.3177, 0.3952, 0.7947], ["O", 0.975, 0.6663, 0.5205], ["Nb", 0.716, 0.7984, 0.6899], ["Sr", 0.4824, 0.3584, 0.8424], ["Sr", 0.3395, 0.8763, 0.7439], ["O", 0.0626, 0.2902, 0.8704], ["Sr", 0.6304, 0.4304, 0.7482], ["O", 0.9794, 0.8043, 0.7809], ["Sr", 0.1565, 0.6176, 0.4704], ["Sr", 0.0643, 0.9963, 0.9291]]}, "structure_after_r2scan": {"lattice_angstrom": [[10.9, 0.0, 0.0], [0.0, 10.9, 0.0], [0.0, 0.0, 36.206]], "sites_fractional": [["Ga", 0.0157, 0.0206, 0.368], ["Ga", 0.2417, 0.2444, 0.3735], ["Ga", 0.0451, 0.5533, 0.3848], ["Ga", 0.2658, 0.7684, 0.3761], ["Ga", 0.4955, 0.9923, 0.3738], ["Ga", 0.7029, 0.2137, 0.383], ["Ga", 0.4569, 0.4651, 0.3766], ["Ga", 0.7995, 0.8013, 0.384], ["P", 0.1183, 0.387, 0.342], ["P", 0.3728, 0.1224, 0.3377], ["P", 0.135, 0.88, 0.3366], ["P", 0.3757, 0.6255, 0.3392], ["P", 0.6167, 0.3672, 0.3424], ["P", 0.8645, 0.1372, 0.3398], ["P", 0.6355, 0.8709, 0.3413], ["P", 0.8853, 0.6375, 0.3456], ["Ga", 0.9971, 0.2579, 0.3026], ["Ga", 0.2534, 0.0022, 0.299], ["Ga", 0.0019, 0.7511, 0.302], ["Ga", 0.2483, 0.5015, 0.3018], ["Ga", 0.5001, 0.2494, 0.301], ["Ga", 0.7505, 0.0014, 0.3018], ["Ga", 0.5058, 0.7487, 0.3024], ["Ga", 0.752, 0.5012, 0.3053], ["P", 0.125, 0.125, 0.2634], ["P", 0.375, 0.375, 0.2634], ["P", 0.125, 0.625, 0.2634], ["P", 0.375, 0.875, 0.2634], ["P", 0.625, 0.125, 0.2634], ["P", 0.875, 0.375, 0.2634], ["P", 0.625, 0.625, 0.2634], ["P", 0.875, 0.875, 0.2634], ["Ga", 0.0, 0.0, 0.2258], ["Ga", 0.25, 0.25, 0.2258], ["Ga", 0.0, 0.5, 0.2258], ["Ga", 0.25, 0.75, 0.2258], ["Ga", 0.5, 0.0, 0.2258], ["Ga", 0.75, 0.25, 0.2258], ["Ga", 0.5, 0.5, 0.2258], ["Ga", 0.75, 0.75, 0.2258], ["P", 0.125, 0.375, 0.1882], ["P", 0.375, 0.125, 0.1882], ["P", 0.125, 0.875, 0.1882], ["P", 0.375, 0.625, 0.1882], ["P", 0.625, 0.375, 0.1882], ["P", 0.875, 0.125, 0.1882], ["P", 0.625, 0.875, 0.1882], ["P", 0.875, 0.625, 0.1882], ["Ga", 0.0, 0.25, 0.1505], ["Ga", 0.25, 0.0, 0.1505], ["Ga", 0.0, 0.75, 0.1505], ["Ga", 0.25, 0.5, 0.1505], ["Ga", 0.5, 0.25, 0.1505], ["Ga", 0.75, 0.0, 0.1505], ["Ga", 0.5, 0.75, 0.1505], ["Ga", 0.75, 0.5, 0.1505], ["P", 0.125, 0.125, 0.1129], ["P", 0.375, 0.375, 0.1129], ["P", 0.125, 0.625, 0.1129], ["P", 0.375, 0.875, 0.1129], ["P", 0.625, 0.125, 0.1129], ["P", 0.875, 0.375, 0.1129], ["P", 0.625, 0.625, 0.1129], ["P", 0.875, 0.875, 0.1129], ["Ga", 0.9981, 0.9984, 0.0733], ["Ga", 0.2524, 0.2479, 0.0753], ["Ga", 0.9974, 0.4958, 0.0748], ["Ga", 0.2504, 0.7479, 0.0772], ["Ga", 0.5078, 0.0008, 0.0744], ["Ga", 0.7511, 0.2465, 0.0709], ["Ga", 0.5015, 0.4991, 0.0752], ["Ga", 0.7529, 0.7481, 0.0749], ["P", 0.1213, 0.3669, 0.0381], ["P", 0.3827, 0.1264, 0.0367], ["P", 0.1268, 0.8639, 0.0387], ["P", 0.3682, 0.6226, 0.0399], ["P", 0.6227, 0.3824, 0.0338], ["P", 0.877, 0.1118, 0.029], ["P", 0.6363, 0.8761, 0.036], ["P", 0.8733, 0.6198, 0.0354], ["Ga", 0.0404, 0.2171, 0.997], ["Ga", 0.2622, 0.9829, 0.0047], ["Ga", 0.018, 0.7284, 0.9997], ["Ga", 0.2389, 0.5012, 0.0026], ["Ga", 0.4681, 0.2831, 0.998], ["Ga", 0.7873, 0.9444, 0.9896], ["Ga", 0.4891, 0.7564, 0.0061], ["Ga", 0.7195, 0.5363, 0.9954], ["O", 0.6978, 0.9443, 0.6722], ["O", 0.7014, 0.9568, 0.9456], ["Nb", 0.3118, 0.9925, 0.865], ["O", 0.6859, 0.4092, 0.6911], ["Sr", 0.1796, 0.8853, 0.5447], ["Sr", 0.0349, 0.437, 0.8198], ["Sr", 0.2872, 0.1782, 0.7908], ["O", 0.3774, 0.8656, 0.9806], ["O", 0.9512, 0.5297, 0.5875], ["O", 0.1763, 0.8477, 0.4806], ["Sr", 0.7104, 0.7349, 0.9277], ["Sr", 0.5229, 0.4576, 0.9311], ["O", 0.5225, 0.9107, 0.4905], ["Sr", 0.23, 0.264, 0.9172], ["Sr", 0.5824, 0.0696, 0.7627], ["O", 0.3859, 0.7993, 0.5633], ["Sr", 0.9166, 0.1163, 0.5338], ["Sr", 0.7283, 0.5571, 0.8584], ["O", 0.295, 0.6837, 0.7781], ["Sr", 0.9994, 0.7009, 0.7284], ["O", 0.0446, 0.2002, 0.8023], ["Sr", 0.7555, 0.7993, 0.4984], ["Sr", 0.6555, 0.1451, 0.4721], ["O", 0.6577, 0.3514, 0.8762], ["Sr", 0.7519, 0.7094, 0.7859], ["Sr", 0.9884, 0.2756, 0.4334], ["O", 0.3851, 0.8782, 0.4008], ["O", 0.5376, 0.7197, 0.6697], ["O", 0.6377, 0.5846, 0.4961], ["Sr", 0.7953, 0.4848, 0.5367], ["Sr", 0.5226, 0.6167, 0.5544], ["O", 0.2742, 0.034, 0.9166], ["Sr", 0.9775, 0.3072, 0.6139], ["O", 0.1095, 0.0205, 0.7143], ["O", 0.3432, 0.355, 0.3992], ["Sr", 0.801, 0.5468, 0.6451], ["O", 0.121, 0.1305, 0.3967], ["Sr", 0.3449, 0.1371, 0.5973], ["Nb", 0.9828, 0.1407, 0.851], ["O", 0.4813, 0.959, 0.8739], ["Sr", 0.7464, 0.938, 0.6032], ["O", 0.9835, 0.498, 0.4297], ["Sr", 0.2918, 0.1383, 0.6852], ["O", 0.5721, 0.5766, 0.807], ["Sr", 0.7755, 0.2583, 0.9303], ["O", 0.6113, 0.8419, 0.7457], ["O", 0.5327, 0.651, 0.8947], ["O", 0.8234, 0.0023, 0.4883], ["O", 0.1524, 0.0941, 0.9817], ["O", 0.3171, 0.1737, 0.8566], ["O", 0.2557, 0.988, 0.6356], ["O", 0.8273, 0.4727, 0.7861], ["O", 0.5901, 0.6451, 0.9791], ["O", 0.8598, 0.7472, 0.6201], ["O", 0.3399, 0.0287, 0.5353], ["Sr", 0.068, 0.9143, 0.6573], ["Sr", 0.7445, 0.5152, 0.4327], ["Nb", 0.9607, 0.7169, 0.5785], ["O", 0.0944, 0.0132, 0.8607], ["Sr", 0.4455, 0.7385, 0.8354], ["O", 0.2585, 0.4841, 0.5069], ["Sr", 0.9427, 0.0438, 0.761], ["O", 0.6312, 0.8161, 0.5549], ["Nb", 0.2672, 0.5272, 0.7615], ["O", 0.7741, 0.7845, 0.8563], ["O", 0.7887, 0.6974, 0.705], ["O", 0.4724, 0.2354, 0.6441], ["O", 0.3188, 0.46, 0.8993], ["O", 0.349, 0.3943, 0.9784], ["O", 0.1273, 0.7231, 0.5901], ["Sr", 0.3365, 0.0134, 0.4624], ["O", 0.1654, 0.6625, 0.4036], ["O", 0.105, 0.5135, 0.7459], ["Sr", 0.5019, 0.4561, 0.6506], ["O", 0.4305, 0.2102, 0.4805], ["O", 0.5434, 0.2357, 0.9547], ["O", 0.0714, 0.1579, 0.4857], ["O", 0.7396, 0.7434, 0.4279], ["Nb", 0.4897, 0.9226, 0.5427], ["Sr", 0.6788, 0.1826, 0.674], ["Sr", 0.4835, 0.0235, 0.9428], ["O", 0.7662, 0.2826, 0.4253], ["Sr", 0.3376, 0.7712, 0.633], ["O", 0.9186, 0.9155, 0.397], ["O", 0.77, 0.1735, 0.7386], ["O", 0.9671, 0.5813, 0.8658], ["Sr", 0.3169, 0.6764, 0.9204], ["O", 0.8334, 0.0901, 0.8245], ["O", 0.5268, 0.5359, 0.4173], ["Sr", 0.1795, 0.5272, 0.6723], ["O", 0.5301, 0.2657, 0.791], ["O", 0.3255, 0.5498, 0.622], ["Sr", 0.6409, 0.2526, 0.5804], ["Sr", 0.2385, 0.248, 0.516], ["Sr", 0.1904, 0.5049, 0.5717], ["O", 0.2554, 0.8158, 0.873], ["Sr", 0.0099, 0.9657, 0.4555], ["O", 0.1678, 0.7424, 0.6863], ["Sr", 0.8796, 0.3705, 0.7263], ["Sr", 0.7334, 0.2867, 0.8141], ["Sr", 0.0119, 0.7885, 0.8438], ["O", 0.9838, 0.4266, 0.6687], ["O", 0.1681, 0.277, 0.5802], ["O", 0.7658, 0.2713, 0.5264], ["Sr", 0.7141, 0.9831, 0.8718], ["O", 0.9163, 0.8348, 0.9705], ["O", 0.1292, 0.6138, 0.9742], ["O", 0.6458, 0.4776, 0.593], ["O", 0.9522, 0.896, 0.5672], ["Sr", 0.9979, 0.4896, 0.9251], ["O", 0.0056, 0.2837, 0.9522], ["O", 0.3905, 0.0684, 0.7353], ["Sr", 0.5243, 0.7414, 0.4388], ["O", 0.5542, 0.0444, 0.5747], ["O", 0.8891, 0.094, 0.8963], ["O", 0.7737, 0.5012, 0.9476], ["Sr", 0.4203, 0.4145, 0.463], ["O", 0.313, 0.964, 0.8112], ["O", 0.5951, 0.0947, 0.4025], ["O", 0.3623, 0.476, 0.721], ["O", 0.8061, 0.1625, 0.6147], ["O", 0.2713, 0.4167, 0.8001], ["O", 0.9308, 0.6768, 0.5266], ["Nb", 0.6548, 0.8023, 0.6971], ["Sr", 0.4424, 0.379, 0.8461], ["Sr", 0.2678, 0.8882, 0.7462], ["O", 0.0124, 0.2967, 0.872], ["Sr", 0.5755, 0.4431, 0.7516], ["O", 0.9531, 0.818, 0.7795], ["Sr", 0.1223, 0.6321, 0.4716], ["Sr", 0.0529, 0.99, 0.931]]}, "definitions": "The barrier for holes is the channel's valence edge less the insulator's, and that for electrons is the insulator's conduction edge less the channel's. By our own rule, the glass's valence edge passes over one filled level for every 20 anions, which in oxides usually puts it 0.2 to 0.7 eV under the highest, and with nitrogen can put it further. Its conduction edge passes over up to as many empty levels that are spread over fewer than ten atoms.", "run_times": ["r²SCAN and HSE06 on the channel's crystal in our DFT code (8 atoms): 15 s on 16 vCPUs (AMD EPYC).", "melt, quench and vibrations of the glass with PET-MAD, 6 runs (94 atoms): 1,739 to 2,631 s each on 4 vCPUs (AMD EPYC).", "r²SCAN relaxation of the glass in our DFT code, 6 runs (94 atoms): 145 to 549 s each on 16 vCPUs (AMD EPYC, Intel Xeon).", "levels of the glass in our DFT code, once with HSE06 and twice with dielectric-dependent PBE0, 6 runs (94 atoms): 224 to 423 s each on 16 vCPUs (AMD EPYC, Intel Xeon).", "melt and quench of the insulator on the channel with PET-MAD, 10 runs (219 atoms): 458 to 4,685 s each on 16 vCPUs (AMD EPYC, Intel Xeon).", "r²SCAN relaxation of the stack in our DFT code, 10 runs (219 atoms): 253 to 476 s each on 16 vCPUs (AMD EPYC, Intel Xeon)."]}